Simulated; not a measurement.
{"formula": "HfO2", "space_group": "Pca2_1", "property": "point defect", "of": {"defect": "interstitial C"}, "method": {"name": "HSE06 supercell at one k-point, with the atoms relaxed from where r²SCAN left them after a search in PBEsol, and corrected for its size, with r²SCAN's changes of energy in a larger supercell of 192 atoms", "program": "VASP 6.6.1, with our DFT code for the band gap and the permittivities, and pydefect 0.10.1 for the correction", "known_error": "This sort of defect wasn't checked systematically, but donors' levels deeper than 0.1 eV were 0.3 eV from measured ones on average, and anion vacancies' 0.5 eV; those tests had no larger supercell and no relaxation in the hybrid. This method failed a later check on impurities of many sorts, though it would have passed without the cases in Ge. It missed 11 of 52 measured levels, and we allowed at most a fifth. With each missed one put at a band edge, it was off by 17% of the gap on average, and a guess of mid-gap by 24%. That leaves out 54 more, which it hadn't settled or hadn't been run for. Of the 33 in hosts other than Ge it missed 2, and was off by 9%, against that guess's 24%."}, "notes": ["Charges from +4 to −2 were calculated, in a supercell of 96 atoms whose images lie 10.5 Å apart. There, at one mean-value k-point, away from Γ, VASP relaxed 42 defect structures with PBEsol, and then, with r²SCAN, the best at each charge that the defect held. A relaxation stops, often at its first step in the second functional, once it is predicted to gain under 4 meV more in the first or 8 meV in the second, and that gain is counted. One that runs out of steps may have up to 50 meV left. The size correction (after Kumagai and Oba) uses a static permittivity of 19 to 24 by axis.", "VASP then relaxed the perfect cell and seven of the defect's structures in HSE06, on the same lattice. The perfect cell's atoms moved by up to 0.01 Å, which gained 0.02 eV, and the defect's structures were given the same moves beforehand. The valence-band top is the perfect cell's highest level, moved by r²SCAN's step from its k-point to the true top, and the gap of 6.1 eV is HSE06's by our DFT code. These values leave out spin–orbit coupling, which narrows the ground state's gap by 0.05 eV.", "Each charge's spin was chosen at a k-point that splits degenerate levels, and in PBEsol unless another came close there, so a higher one may be the true one. Only its likeliest places were calculated, so a lower one may have been missed. Only the nearest neighbours are listed, so longer bonds may be left out.", "The remaining notes are on the crystal's structure and ground state.", "The gap in r²SCAN is typically 20 to 30% too narrow, by our tests."], "caution": "Some of these results are doubtful; see the notes after them.", "values": {"host_band_gap_eV": 6.08, "stable_charges": [4, 2, 1, 0, -2], "further_charges_may_be_stable": true, "transition_levels": [{"charges": "+4/+2", "above_valence_band_eV": 2.59, "below_conduction_band_eV": 3.5}, {"charges": "+2/+1", "above_valence_band_eV": 3.25, "below_conduction_band_eV": 2.84}, {"charges": "+1/0", "above_valence_band_eV": 3.35, "below_conduction_band_eV": 2.73}, {"charges": "0/-2", "above_valence_band_eV": 3.75, "below_conduction_band_eV": 2.33}], "capture_of_a_carrier": {"charge_before": 1, "captures": "hole", "zero_phonon_line_eV": 3.25, "relaxation_energy_eV": 1.74, "mean_phonon_energy_meV": 85, "huang_rhys_factor": 20.6, "classical_barrier_to_nonradiative_capture_eV": 0.32, "emission_peak_if_radiative_eV": 1.5, "emission_width_at_300_K_eV": 0.94}}, "structure": {"cell": {"a": 5.247, "b": 5.031, "c": 5.06}, "sites": [["Hf", "4a", 0.0325, 0.233, 0], ["O", "4a", 0.133, 0.43, 0.3602], ["O", "4a", 0.2321, 0.9611, 0.7499]], "relaxed_in": "r²SCAN", "starting_structure": "a calculated one from the Materials Project"}, "ground_state": {"method": "r²SCAN", "program": "our DFT code", "energy_above_hull_meV_per_atom": 20, "magnetic_order": "none"}, "notes_on_the_results": {"notes": ["With r²SCAN, VASP also relaxed the states that are stable or nearly so in a larger supercell, of 192 atoms whose images lie 14.3 Å apart, and corrected them likewise. That changed their energies by +0.22 eV at +4, +0.11 eV at +3, +0.01 eV at +2, −0.04 eV at +1, −0.06 eV at 0, −0.07 eV at −1 and −0.06 eV at −2. HSE06 wasn't run in that cell, and its energies at those charges are given the same changes. A still larger cell might move a level by up to as much again, either way.", "As the Fermi level rises through the gap, the defect's charge goes from +4 to +2, then +1, then 0, then −2. (+4/+2) lies 2.59 eV above the valence-band top and 3.50 eV below the conduction-band bottom. It takes more than one electron at once (negative U), and there the charge +3 lies 0.24 eV higher. (+2/+1) lies 3.25 eV above the valence-band top and 2.84 eV below the conduction-band bottom. (+1/0) lies 3.35 eV above the valence-band top and 2.73 eV below the conduction-band bottom. (0/−2) lies 3.75 eV above the valence-band top and 2.33 eV below the conduction-band bottom. It takes more than one electron at once, but there the charge −1 lies 0.03 eV higher, so near that a negative U isn't shown.", "Counting from the valence-band top, the study from r²SCAN's energies, in the same gap, has (+4/+2) at 2.44 eV; (+2/+1) at 3.06 eV; (+1/0) at 3.22 eV; (0/−1) at 3.62 eV; (−1/−2) at 3.72 eV.", "At a charge of +2, it has 2 O at 1.28 to 1.34 Å. At a charge of +1, with one unpaired electron and 65% of the atoms' spin on one C and one Hf, it has 2 O at 1.35 to 1.43 Å, and one O atom has moved 0.9 Å off its site. At a charge of 0, it has 1 O at 1.31 Å, and one O atom has moved 0.7 Å away from it. At a charge of +4, it has 3 O at 1.28 Å. At a charge of −2, it has 1 O at 1.46 Å, and one O atom has moved 0.9 Å away from it.", "The defect's own relaxation in HSE06 gained 0.04 eV at +4, 0.03 eV at +3, 0.04 eV at +2, 0.01 eV at +1, 0.02 eV at 0, 0.02 eV at −1 and 0.01 eV at −2.", "At a charge of +1 the defect can capture a hole from the valence-band top, which frees 3.25 eV. The atoms then move, by 2.5 amu^½ Å in mass-weighted distance, and give 1.74 eV to phonons, so the emission peaks at 1.50 eV. Of that relaxation, 0.33 eV is the correction for the cell's size, mostly for the ions' polarisation beyond it. The motion and its forces are only those within the cell. By the forces that set off that motion, the phonons' mean energy is 85 meV, and so the Huang–Rhys factor is 21. That makes the band 0.90 eV wide at half its height in the cold, and 0.94 eV at 300 K. The two states' parabolas cross 0.32 eV up, which is the classical barrier to capture without light. Any error in HSE06's gap passes into these energies. Stiff modes rule the phonons' mean energy, so the Huang–Rhys factor is a lower bound. In our one test, HSE06 put the emission of C in GaN 0.6 eV too low.", "The charge +1 is stable by only 0.05 eV, which is within this method's error, so it may not be stable at all. HSE06 often makes so wide a gap too narrow, by a few tenths of an eV or, in the widest, by over 2 eV, so levels may lie further from one edge or both than is given, and one just inside the true gap may be missed.", "The functionals r²SCAN, HSE06 and DD-RSH-CAM agree that this defect can turn positive (a donor level) or negative (an acceptor level), but not on its charges: in r²SCAN it is stable at a charge of +4, +2, +1, 0, −1 and −2; in HSE06 and DD-RSH-CAM at +4, +2, +1, 0 and −2. A level counts here however deep it is, and needn't dope the crystal. Further charges may be stable in HSE06 and DD-RSH-CAM. Of the levels that can be compared, (+4/+2) differs most: r²SCAN, HSE06 and DD-RSH-CAM put it 40%, 43% and 47% of the way up their gaps, and differ by 7% of the gap. These results aren't independent: each hybrid starts from r²SCAN's structures and spins and tries no other charge, and r²SCAN takes HSE06's band edges.", "Across a series of dopants between the atoms in this crystal, r²SCAN and HSE06 mostly agree on the trend of the levels that both give as values. Among 16 dopants, 75 pairs of those levels have the same charges and lie at least 5% of the gap apart in some functional, and both put 74 of these pairs in the same order. That leaves out any level that one of them doesn't settle, on which they may agree less. On whether a dopant can turn positive, negative, both or neither anywhere in the gap, they agree for 17 of the 17 whose stable charges both give. DD-RSH-CAM has too few of those levels to be compared.", "The remaining notes are on the crystal's structure and ground state.", "The crystal lies 20 meV per atom above another structure of this formula, a measured one (COD 1528988) in space group P2_1/c."]}, "run_times": {"this_property": ["Our DFT code, r²SCAN single point (12 atoms, 96 k-points): 13 s on 4 vCPUs (AMD EPYC).", "Our DFT code, HSE06 single point with band energies (12 atoms, 36 k-points, bands at 10 k-points): 60 s on 16 vCPUs (AMD EPYC).", "Our DFT code, r²SCAN single point with band energies (12 atoms, 128 k-points, bands at 4 k-points): 17 s on 4 vCPUs (AMD EPYC).", "Our DFT code, r²SCAN DFPT Γ-point phonons, permittivity and Born charges with their ground state (12 atoms, 96 k-points, further k-points of its own for the field's response): 32 s on 16 vCPUs (AMD EPYC).", "pydefect, finite-size charge corrections, 53 runs: 1 to 3 s each on 4 vCPUs, summing to 1.9 min.", "Its runs, timed or not, include those on the perfect crystal, and the semilocal search for the defect's structures."]}}